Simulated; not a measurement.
{"formula": "Ti4Co7Ge6", "space_group": "Im-3m", "property": "magnetic moments under pressure", "method": {"name": "r²SCAN, from cells of slightly less and more volume with the shape and atoms relaxed, at 0 K", "program": "dft", "known_error": "In our tests of r²SCAN on three strongly magnetic metals, the net moment's fall with pressure was within 12% of the measured one in two of them, but three times too small in YFe₂, and in 29 crystals whose d ln m/d ln V was 1 or more, another meta-GGA found no magnetic order in half, and typically differed by a factor of two in the rest."}, "notes": ["The remaining notes are on the crystal's structure and ground state.", "r²SCAN puts the magnetic metals Cr, Fe and Co too low in energy beside many of their compounds, so one that has been made can seem unstable, most of all where that element is among its competing phases.", "r²SCAN can give a metal moments that are too large, or that the real one lacks, and can choose the wrong order."], "caution": "The crystal's structure or ground state is in some doubt; see the notes after the results.", "structure": {"cell": {"a": 7.613}, "sites": [["Ti", "8c", 0.25, 0.25, 0.25], ["Co", "2a", 0, 0, 0], ["Co", "12d", 0.25, 0, 0.5], ["Ge", "12e", 0.3117, 0, 0]], "relaxed_in": "r²SCAN", "starting_structure": "a calculated one from the Materials Project"}, "values": {"log_moment_slope_with_log_volume": 3.9, "hydrostatic_bulk_modulus_GPa": 173}, "ground_state": {"method": "r²SCAN", "program": "dft", "energy_above_hull_meV_per_atom": 30, "magnetic_order": "ferrimagnetic"}, "notes_on_the_results": {"notes": ["With 2% less and more volume (steps of 0.02 in ln V), and the shape and atoms relaxed, in the same magnetic order, the pressure changes by +3.63 and −3.31 GPa, which is a bulk modulus of 173 GPa.", "The integral of the spin density's size, which is 0.38 μB per atom, changes by −7.98% when squeezed and by +7.63% when stretched, so d ln m/d ln V is 3.90. The net moment changes by +0.004 and −0.001 μB per formula unit.", "The remaining notes are on the crystal's structure and ground state.", "In its magnetic order, a distortion strains the crystal by up to 0.3% and shifts atoms by up to 0.02 Å, which is averaged out in the structure that is given."]}, "run_times": {"this_property": ["r²SCAN relaxation in a fixed cell, 6 runs (17 atoms, 500 k-points, spin-polarised): from 54 s (1 step) to 3.0 min (3 steps) on 16 vCPUs, summing to 13 min."]}}